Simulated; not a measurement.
{"series": "Ions by the loss of Me from MMe3(NHMe2), in the gas", "what_changes": "the central atom, M", "about": "These values are gathered from the members' own records, and the series may have further members that aren't given here. A pair of members is compared in the methods that have both. The methods disagree on it if two put it in opposite orders, each by more than any stated margin, and it's otherwise too close to tell if one is within that margin. Signs are counted likewise. A percentage is null where the mean size is within the margin. Agreement between methods doesn't show that they're right.", "quantities": [{"quantity": "the threshold at 0 K of dissociative attachment, with the electron on what is lost, in eV"}, {"quantity": "the threshold at 0 K of dissociative ionisation, in eV", "methods_and_checks": ["A threshold is the least energy that an electron has to bring for the parts at rest, with no barrier or resonance calculated, and a negative one means that the step gives out energy. Single points in PySCF, in a triple-zeta basis with diffuse functions (quadruple zeta for CCSD(T)), on ωB97X-D3(BJ) structures, with a shared spin–orbit shift and, unless the value is vertical, zero-point energy. A member may never have been made. Each ion has the lowest form that any start reached. Other isomers weren't searched for, and may lie lower. The check that follows covers only the members that are marked as within it. On 16 measured thresholds of dissociative ionisation (of halomethanes, three hydrides and three carbonyls), ωB97M-V is off by a mean of 0.25 eV (2.1%), which passes the limit of 3% that was set beforehand, as do its trends."], "members": [{"member": "e⁻ + BMe3(NHMe2) → BMe2(NHMe2)⁺ + CH3 + 2 e⁻", "ωB97M-V": 8.3, "PBE0-D3(BJ)": 8.24, "r²SCAN-D4": 8.09, "B2GP-PLYP-D3(BJ)": 8.18, "CCSD(T)": 8.37}, {"member": "e⁻ + AlMe3(NHMe2) → AlMe2(NHMe2)⁺ + CH3 + 2 e⁻", "ωB97M-V": 8.37, "PBE0-D3(BJ)": 8.28, "r²SCAN-D4": 8.2, "B2GP-PLYP-D3(BJ)": 8.27, "CCSD(T)": 8.42}, {"member": "e⁻ + GaMe3(NHMe2) → GaMe2(NHMe2)⁺ + CH3 + 2 e⁻", "ωB97M-V": 8.09, "PBE0-D3(BJ)": 7.98, "r²SCAN-D4": 7.91, "B2GP-PLYP-D3(BJ)": 8.0, "CCSD(T)": 8.15}, {"member": "e⁻ + InMe3(NHMe2) → InMe2(NHMe2)⁺ + CH3 + 2 e⁻", "ωB97M-V": 7.81, "PBE0-D3(BJ)": 7.65, "r²SCAN-D4": 7.56, "B2GP-PLYP-D3(BJ)": 7.67, "CCSD(T)": 7.81}], "agreement": {"margin": 0.05, "all methods": {"on_each_member's_sign": {"agree": 4, "disagree": 0}, "on_each_pair's_order": {"agree": 5, "disagree": 0, "too_close_to_tell": 1}}, "PBE0-D3(BJ) against ωB97M-V": {"on_each_member's_sign": {"agree": 4, "disagree": 0}, "on_each_pair's_order": {"agree": 5, "disagree": 0, "too_close_to_tell": 1}, "mean_difference": -0.105, "mean_absolute_difference_as_percent_of_the_mean_size": 1.3, "mean_absolute_difference_in_changes_between_members_as_percent_of_their_mean_size": 16.9}, "r²SCAN-D4 against ωB97M-V": {"on_each_member's_sign": {"agree": 4, "disagree": 0}, "on_each_pair's_order": {"agree": 6, "disagree": 0}, "mean_difference": -0.203, "mean_absolute_difference_as_percent_of_the_mean_size": 2.5, "mean_absolute_difference_in_changes_between_members_as_percent_of_their_mean_size": 14.3}, "B2GP-PLYP-D3(BJ) against ωB97M-V": {"on_each_member's_sign": {"agree": 4, "disagree": 0}, "on_each_pair's_order": {"agree": 6, "disagree": 0}, "mean_difference": -0.113, "mean_absolute_difference_as_percent_of_the_mean_size": 1.4, "mean_absolute_difference_in_changes_between_members_as_percent_of_their_mean_size": 9.0}, "CCSD(T) against ωB97M-V": {"on_each_member's_sign": {"agree": 4, "disagree": 0}, "on_each_pair's_order": {"agree": 5, "disagree": 0, "too_close_to_tell": 1}, "mean_difference": 0.045, "mean_absolute_difference_as_percent_of_the_mean_size": 0.6, "mean_absolute_difference_in_changes_between_members_as_percent_of_their_mean_size": 11.6}}}, {"quantity": "the threshold at 0 K of dissociative attachment, with the electron on what remains, in eV"}]}